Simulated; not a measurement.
{"material": "amorphous P₀.₇Hf₀.₃O₂.₃₅ on 4H-SiC", "family": "amorphous insulators on GaN and silicon carbide", "design": {"channel": "4H-SiC", "host": "P", "guest": "Hf", "share": 0.3, "nitrogen": 0}, "what": "one periodic stack of amorphous P₀.₇Hf₀.₃O₂.₃₅ and 4H-SiC(0001), with two interfaces", "formula": "Hf9C120H24O80P20Si120", "method": "Quenched from the melt with the learned potential PET-MAD, and partly relaxed in r²SCAN with the channel's inner planes held. The barriers use this stack's line-up, HSE06 edges for the channel, and dielectric-dependent PBE0 edges for the vibrating glass. The channel is two mirrored halves, whose backs are capped with hydrogen and face each other across a gap.", "check_against_measurements": {"summary": "Barriers for holes were compared with 18 photoemission values from three groups, mostly of simple oxides on GaN. A change of insulator within one group's values was 0.63 eV off, against 1.03 eV for predicting no change, but among the metal oxides alone it was hardly better than predicting no change. Barriers for electrons failed the same check (1.6 eV off, no better than no change), and oxynitrides, the interface's own dipole and the other properties are unchecked.", "properties": {"barrier for holes": {"bar": "missed, with an error in a change of 0.63 eV, where 0.5 was allowed and predicting no change gives 1.03", "least_change_taken_as_resolved": "0.65 eV"}}, "failed": {"barrier for electrons": "an error in a change of 1.63 eV, against a bar of 0.50 and 1.60 for predicting no change"}}, "known_limit": "Against 12 measured cases on GaN and SiC, ten of this method's conduction edges were within about 0.8 eV, as often high as low. MgO's was about 3 eV too low, and that of an oxide of Al and Ti 1.5 eV too high. So a change in the barrier for electrons between insulators was no better than predicting none.", "caveats": ["By our own rule, a cell is partly crystallised if its cations' strongest Bragg peak is over half a perfect crystal's. Glassy ones have 0.15 to 0.4 of it, and some lie between.", "The hybrid's gaps of these glasses can miss those of real films by about 2 eV either way. Silica's is 9.9 eV against a measured 8.9 (Afanas'ev and Stesmans, 2000), and MgO's barriers on GaN are 2.3 eV for holes and 0.1 for electrons, against a measured 1.2 and 2.8 (Supardan and colleagues, 2019)."], "quench_ps": 13.8, "partly_crystallised": false, "strongest_bragg_peak_of_the_cations": 0.264, "barriers_ev": {"electrons": 3.751, "holes": 2.02}, "r2scan_gap_at_one_k_point_ev": 2.666, "largest_force_left_ev_angstrom": 0.051, "structure_from_learned_potential": {"lattice_angstrom": [[9.228, 5.328, 0.0], [-9.228, 5.328, 0.0], [0.0, 0.0, 46.676]], "sites_fractional": [["Si", 0.9933, 0.5004, 0.5887], ["Si", 0.1654, 0.8348, 0.586], ["Si", 0.9975, 0.0076, 0.5874], ["Si", 0.1673, 0.3392, 0.5854], ["Si", 0.3312, 0.6655, 0.586], ["Si", 0.332, 0.1636, 0.5869], ["Si", 0.4966, 0.5016, 0.5855], ["Si", 0.6622, 0.8343, 0.589], ["Si", 0.495, 0.0007, 0.5865], ["Si", 0.6669, 0.3365, 0.5875], ["Si", 0.8291, 0.6664, 0.5869], ["Si", 0.8215, 0.1604, 0.5899], ["C", 0.1639, 0.6663, 0.5745], ["C", 0.3309, 0.9999, 0.5724], ["C", 0.1678, 0.1699, 0.5743], ["C", 0.332, 0.5025, 0.5715], ["C", 0.4966, 0.8345, 0.5743], ["C", 0.4965, 0.3329, 0.5745], ["C", 0.6629, 0.6688, 0.574], ["C", 0.8287, 0.9993, 0.5743], ["C", 0.6616, 0.1661, 0.5741], ["C", 0.8315, 0.5015, 0.5726], ["C", 0.9989, 0.838, 0.5749], ["C", 0.9938, 0.3305, 0.5758], ["Si", 0.1659, 0.6662, 0.5334], ["Si", 0.3333, 0.0001, 0.5325], ["Si", 0.167, 0.1671, 0.5332], ["Si", 0.3332, 0.5006, 0.532], ["Si", 0.4997, 0.8337, 0.5333], ["Si", 0.4995, 0.3331, 0.5334], ["Si", 0.6661, 0.6673, 0.5334], ["Si", 0.8323, 0.9997, 0.5337], ["Si", 0.6661, 0.1666, 0.5335], ["Si", 0.8331, 0.5, 0.5331], ["Si", 0.9997, 0.8343, 0.5336], ["Si", 0.9979, 0.3324, 0.5341], ["C", 0.1667, 0.5, 0.5198], ["C", 0.3333, 0.8333, 0.5198], ["C", 0.1667, 1.0, 0.5198], ["C", 0.3333, 0.3333, 0.5198], ["C", 0.5, 0.6667, 0.5198], ["C", 0.5, 0.1667, 0.5198], ["C", 0.6667, 0.5, 0.5198], ["C", 0.8333, 0.8333, 0.5198], ["C", 0.6667, 1.0, 0.5198], ["C", 0.8333, 0.3333, 0.5198], ["C", 0.0, 0.6667, 0.5198], ["C", 0.0, 0.1667, 0.5198], ["Si", 0.1667, 0.5, 0.4792], ["Si", 0.3333, 0.8333, 0.4792], ["Si", 0.1667, 1.0, 0.4792], ["Si", 0.3333, 0.3333, 0.4792], ["Si", 0.5, 0.6667, 0.4792], ["Si", 0.5, 0.1667, 0.4792], ["Si", 0.6667, 0.5, 0.4792], ["Si", 0.8333, 0.8333, 0.4792], ["Si", 0.6667, 1.0, 0.4792], ["Si", 0.8333, 0.3333, 0.4792], ["Si", 0.0, 0.6667, 0.4792], ["Si", 0.0, 0.1667, 0.4792], ["C", 0.1667, 0.6667, 0.4657], ["C", 0.3333, 0.0, 0.4657], ["C", 0.1667, 0.1667, 0.4657], ["C", 0.3333, 0.5, 0.4657], ["C", 0.5, 0.8333, 0.4657], ["C", 0.5, 0.3333, 0.4657], ["C", 0.6667, 0.6667, 0.4657], ["C", 0.8333, 0.0, 0.4657], ["C", 0.6667, 0.1667, 0.4657], ["C", 0.8333, 0.5, 0.4657], ["C", 0.0, 0.8333, 0.4657], ["C", 0.0, 0.3333, 0.4657], ["Si", 0.1667, 0.6667, 0.4253], ["Si", 0.3333, 0.0, 0.4253], ["Si", 0.1667, 0.1667, 0.4253], ["Si", 0.3333, 0.5, 0.4253], ["Si", 0.5, 0.8333, 0.4253], ["Si", 0.5, 0.3333, 0.4253], ["Si", 0.6667, 0.6667, 0.4253], ["Si", 0.8333, 0.0, 0.4253], ["Si", 0.6667, 0.1667, 0.4253], ["Si", 0.8333, 0.5, 0.4253], ["Si", 0.0, 0.8333, 0.4253], ["Si", 0.0, 0.3333, 0.4253], ["C", 1.0, 0.5, 0.4119], ["C", 0.1667, 0.8333, 0.4119], ["C", 0.0, 0.0, 0.4119], ["C", 0.1667, 0.3333, 0.4119], ["C", 0.3333, 0.6667, 0.4119], ["C", 0.3333, 0.1667, 0.4119], ["C", 0.5, 0.5, 0.4119], ["C", 0.6667, 0.8333, 0.4119], ["C", 0.5, 1.0, 0.4119], ["C", 0.6667, 0.3333, 0.4119], ["C", 0.8333, 0.6667, 0.4119], ["C", 0.8333, 0.1667, 0.4119], ["Si", 1.0, 0.5, 0.3713], ["Si", 0.1667, 0.8333, 0.3713], ["Si", 0.0, 0.0, 0.3713], ["Si", 0.1667, 0.3333, 0.3713], ["Si", 0.3333, 0.6667, 0.3713], ["Si", 0.3333, 0.1667, 0.3713], ["Si", 0.5, 0.5, 0.3713], ["Si", 0.6667, 0.8333, 0.3713], ["Si", 0.5, 1.0, 0.3713], ["Si", 0.6667, 0.3333, 0.3713], ["Si", 0.8333, 0.6667, 0.3713], ["Si", 0.8333, 0.1667, 0.3713], ["C", 0.1667, 0.6667, 0.3578], ["C", 0.3333, 0.0, 0.3578], ["C", 0.1667, 0.1667, 0.3578], ["C", 0.3333, 0.5, 0.3578], ["C", 0.5, 0.8333, 0.3578], ["C", 0.5, 0.3333, 0.3578], ["C", 0.6667, 0.6667, 0.3578], ["C", 0.8333, 0.0, 0.3578], ["C", 0.6667, 0.1667, 0.3578], ["C", 0.8333, 0.5, 0.3578], ["C", 0.0, 0.8333, 0.3578], ["C", 0.0, 0.3333, 0.3578], ["H", 0.1667, 0.6667, 0.3349], ["H", 0.3333, 0.0, 0.3349], ["H", 0.1667, 0.1667, 0.3349], ["H", 0.3333, 0.5, 0.3349], ["H", 0.5, 0.8333, 0.3349], ["H", 0.5, 0.3333, 0.3349], ["H", 0.6667, 0.6667, 0.3349], ["H", 0.8333, 0.0, 0.3349], ["H", 0.6667, 0.1667, 0.3349], ["H", 0.8333, 0.5, 0.3349], ["H", 0.0, 0.8333, 0.3349], ["H", 0.0, 0.3333, 0.3349], ["Si", 0.0012, 0.5037, 0.9997], ["Si", 0.1691, 0.8295, 0.9994], ["Si", 0.0078, 0.0026, 0.0001], ["Si", 0.1661, 0.334, 0.9996], ["Si", 0.3285, 0.665, 0.9995], ["Si", 0.3392, 0.1714, 0.0016], ["Si", 0.5002, 0.4972, 0.0005], ["Si", 0.6634, 0.8365, 0.9998], ["Si", 0.4982, 0.9996, 0.0024], ["Si", 0.6667, 0.3366, 0.0021], ["Si", 0.8384, 0.6731, 0.9983], ["Si", 0.8279, 0.1638, 0.9994], ["C", 0.1662, 0.6655, 0.015], ["C", 0.3328, 0.0012, 0.0133], ["C", 0.1702, 0.1698, 0.0135], ["C", 0.334, 0.4995, 0.0127], ["C", 0.498, 0.8324, 0.014], ["C", 0.5018, 0.3357, 0.0157], ["C", 0.6671, 0.6694, 0.0112], ["C", 0.8356, 0.0004, 0.0122], ["C", 0.6666, 0.1683, 0.014], ["C", 0.8336, 0.5041, 0.0129], ["C", 0.0032, 0.8351, 0.0131], ["C", 0.9965, 0.331, 0.012], ["Si", 0.1666, 0.6665, 0.0542], ["Si", 0.3329, 0.9998, 0.0541], ["Si", 0.1673, 0.1673, 0.0541], ["Si", 0.3331, 0.4998, 0.0537], ["Si", 0.4992, 0.8326, 0.0543], ["Si", 0.5001, 0.3338, 0.0551], ["Si", 0.6668, 0.6673, 0.0534], ["Si", 0.8339, 0.0001, 0.0536], ["Si", 0.6671, 0.1672, 0.0545], ["Si", 0.8339, 0.5016, 0.0538], ["Si", 0.0004, 0.8331, 0.0537], ["Si", 0.9993, 0.3329, 0.0534], ["C", 0.1667, 0.5, 0.0673], ["C", 0.3333, 0.8333, 0.0673], ["C", 0.1667, 1.0, 0.0673], ["C", 0.3333, 0.3333, 0.0673], ["C", 0.5, 0.6667, 0.0673], ["C", 0.5, 0.1667, 0.0673], ["C", 0.6667, 0.5, 0.0673], ["C", 0.8333, 0.8333, 0.0673], ["C", 0.6667, 1.0, 0.0673], ["C", 0.8333, 0.3333, 0.0673], ["C", 0.0, 0.6667, 0.0673], ["C", 0.0, 0.1667, 0.0673], ["Si", 0.1667, 0.5, 0.1079], ["Si", 0.3333, 0.8333, 0.1079], ["Si", 0.1667, 1.0, 0.1079], ["Si", 0.3333, 0.3333, 0.1079], ["Si", 0.5, 0.6667, 0.1079], ["Si", 0.5, 0.1667, 0.1079], ["Si", 0.6667, 0.5, 0.1079], ["Si", 0.8333, 0.8333, 0.1079], ["Si", 0.6667, 1.0, 0.1079], ["Si", 0.8333, 0.3333, 0.1079], ["Si", 0.0, 0.6667, 0.1079], ["Si", 0.0, 0.1667, 0.1079], ["C", 0.1667, 0.6667, 0.1214], ["C", 0.3333, 0.0, 0.1214], ["C", 0.1667, 0.1667, 0.1214], ["C", 0.3333, 0.5, 0.1214], ["C", 0.5, 0.8333, 0.1214], ["C", 0.5, 0.3333, 0.1214], ["C", 0.6667, 0.6667, 0.1214], ["C", 0.8333, 0.0, 0.1214], ["C", 0.6667, 0.1667, 0.1214], ["C", 0.8333, 0.5, 0.1214], ["C", 0.0, 0.8333, 0.1214], ["C", 0.0, 0.3333, 0.1214], ["Si", 0.1667, 0.6667, 0.1618], ["Si", 0.3333, 0.0, 0.1618], ["Si", 0.1667, 0.1667, 0.1618], ["Si", 0.3333, 0.5, 0.1618], ["Si", 0.5, 0.8333, 0.1618], ["Si", 0.5, 0.3333, 0.1618], ["Si", 0.6667, 0.6667, 0.1618], ["Si", 0.8333, 0.0, 0.1618], ["Si", 0.6667, 0.1667, 0.1618], ["Si", 0.8333, 0.5, 0.1618], ["Si", 0.0, 0.8333, 0.1618], ["Si", 0.0, 0.3333, 0.1618], ["C", 1.0, 0.5, 0.1752], ["C", 0.1667, 0.8333, 0.1752], ["C", 0.0, 0.0, 0.1752], ["C", 0.1667, 0.3333, 0.1752], ["C", 0.3333, 0.6667, 0.1752], ["C", 0.3333, 0.1667, 0.1752], ["C", 0.5, 0.5, 0.1752], ["C", 0.6667, 0.8333, 0.1752], ["C", 0.5, 1.0, 0.1752], ["C", 0.6667, 0.3333, 0.1752], ["C", 0.8333, 0.6667, 0.1752], ["C", 0.8333, 0.1667, 0.1752], ["Si", 1.0, 0.5, 0.2158], ["Si", 0.1667, 0.8333, 0.2158], ["Si", 0.0, 0.0, 0.2158], ["Si", 0.1667, 0.3333, 0.2158], ["Si", 0.3333, 0.6667, 0.2158], ["Si", 0.3333, 0.1667, 0.2158], ["Si", 0.5, 0.5, 0.2158], ["Si", 0.6667, 0.8333, 0.2158], ["Si", 0.5, 1.0, 0.2158], ["Si", 0.6667, 0.3333, 0.2158], ["Si", 0.8333, 0.6667, 0.2158], ["Si", 0.8333, 0.1667, 0.2158], ["C", 0.1667, 0.6667, 0.2293], ["C", 0.3333, 0.0, 0.2293], ["C", 0.1667, 0.1667, 0.2293], ["C", 0.3333, 0.5, 0.2293], ["C", 0.5, 0.8333, 0.2293], ["C", 0.5, 0.3333, 0.2293], ["C", 0.6667, 0.6667, 0.2293], ["C", 0.8333, 0.0, 0.2293], ["C", 0.6667, 0.1667, 0.2293], ["C", 0.8333, 0.5, 0.2293], ["C", 0.0, 0.8333, 0.2293], ["C", 0.0, 0.3333, 0.2293], ["H", 0.1667, 0.6667, 0.2522], ["H", 0.3333, 0.0, 0.2522], ["H", 0.1667, 0.1667, 0.2522], ["H", 0.3333, 0.5, 0.2522], ["H", 0.5, 0.8333, 0.2522], ["H", 0.5, 0.3333, 0.2522], ["H", 0.6667, 0.6667, 0.2522], ["H", 0.8333, 0.0, 0.2522], ["H", 0.6667, 0.1667, 0.2522], ["H", 0.8333, 0.5, 0.2522], ["H", 0.0, 0.8333, 0.2522], ["H", 0.0, 0.3333, 0.2522], ["O", 0.8437, 0.0775, 0.8065], ["O", 0.8861, 0.9496, 0.7593], ["Hf", 0.1512, 0.9492, 0.7026], ["P", 0.3245, 0.9897, 0.6361], ["O", 0.6392, 0.3192, 0.712], ["P", 0.0011, 0.1894, 0.8035], ["O", 0.3721, 0.1981, 0.9664], ["O", 0.4447, 0.0974, 0.7891], ["O", 0.1383, 0.999, 0.7477], ["O", 0.3176, 0.2707, 0.8148], ["O", 0.4965, 0.0026, 0.7407], ["P", 0.6077, 0.4444, 0.7013], ["O", 0.7725, 0.7888, 0.8149], ["O", 0.6732, 0.346, 0.6215], ["O", 0.8224, 0.2379, 0.721], ["O", 0.7852, 0.1316, 0.9636], ["O", 0.0043, 0.0516, 0.6218], ["O", 0.3384, 0.4981, 0.6656], ["O", 0.418, 0.0521, 0.9007], ["P", 0.2353, 0.7321, 0.7449], ["O", 0.6068, 0.6632, 0.7778], ["O", 0.5054, 0.4686, 0.9651], ["O", 0.4924, 0.248, 0.8566], ["O", 0.9851, 0.5099, 0.6229], ["O", 0.0798, 0.2378, 0.8331], ["Hf", 0.6841, 0.9813, 0.6557], ["O", 0.1204, 0.4412, 0.922], ["P", 0.2297, 0.2428, 0.8423], ["P", 0.0452, 0.0613, 0.756], ["P", 0.4495, 0.9768, 0.7745], ["O", 0.9983, 0.695, 0.9217], ["O", 0.2891, 0.8429, 0.7713], ["O", 0.8242, 0.6629, 0.6208], ["Hf", 0.0063, 0.3687, 0.7445], ["O", 0.7277, 0.5923, 0.7148], ["O", 0.9331, 0.8503, 0.712], ["O", 0.3332, 0.7952, 0.9131], ["P", 0.044, 0.0249, 0.9318], ["P", 0.6911, 0.6365, 0.8018], ["O", 0.3144, 0.6574, 0.9655], ["O", 0.7081, 0.7667, 0.68], ["O", 0.6711, 0.1531, 0.6763], ["P", 0.7534, 0.4352, 0.7798], ["O", 0.4712, 0.5024, 0.621], ["Hf", 0.8223, 0.5091, 0.6464], ["Hf", 0.3574, 0.207, 0.8893], ["O", 0.0251, 0.3197, 0.7864], ["O", 0.3359, 0.6416, 0.622], ["P", 0.6422, 0.9957, 0.9518], ["O", 0.4646, 0.422, 0.7121], ["P", 0.1551, 0.3273, 0.9309], ["O", 0.8983, 0.6816, 0.6741], ["O", 0.1277, 0.2256, 0.6639], ["O", 0.6239, 0.4483, 0.6693], ["P", 0.8656, 0.7061, 0.9292], ["P", 0.0227, 0.0721, 0.6549], ["P", 0.7524, 0.278, 0.6967], ["O", 0.6536, 0.8639, 0.9641], ["P", 0.5231, 0.8803, 0.7243], ["O", 0.1843, 0.7896, 0.7211], ["Hf", 0.7099, 0.8848, 0.783], ["O", 0.3175, 0.9747, 0.6677], ["O", 0.5175, 0.3205, 0.9214], ["O", 0.0192, 0.1583, 0.9253], ["O", 0.192, 0.8561, 0.6217], ["O", 0.5311, 0.8919, 0.6926], ["O", 0.8491, 0.6967, 0.9636], ["O", 0.1622, 0.3253, 0.9648], ["O", 0.7273, 0.6163, 0.9153], ["O", 0.3285, 0.1289, 0.623], ["O", 0.2, 0.3728, 0.6204], ["Hf", 0.2522, 0.3352, 0.6985], ["O", 0.6448, 0.3359, 0.9667], ["O", 0.1366, 0.5883, 0.7573], ["O", 0.6163, 0.9892, 0.9203], ["O", 0.1905, 0.1004, 0.8576], ["O", 0.2857, 0.3299, 0.9191], ["O", 0.004, 0.5135, 0.9658], ["O", 0.1787, 0.8196, 0.9656], ["O", 0.5414, 0.9253, 0.7893], ["O", 0.3062, 0.3566, 0.865], ["O", 0.5992, 0.5131, 0.8218], ["O", 0.8106, 0.6051, 0.7878], ["O", 0.3783, 0.7357, 0.7338], ["P", 0.447, 0.9283, 0.8966], ["P", 0.3368, 0.5042, 0.6339], ["O", 0.0683, 0.9655, 0.6639], ["O", 0.1556, 0.4332, 0.7153], ["O", 0.6469, 0.8416, 0.6235], ["O", 0.0858, 0.1211, 0.7882], ["P", 0.8156, 0.7334, 0.6931], ["Hf", 0.1612, 0.6586, 0.9387], ["Hf", 0.5208, 0.292, 0.8161], ["O", 0.597, 0.3766, 0.7709], ["O", 0.6451, 0.8801, 0.7396], ["O", 0.2582, 0.1545, 0.7035], ["O", 0.8652, 0.4136, 0.6817], ["O", 0.7851, 0.1321, 0.6237], ["P", 0.5091, 0.3329, 0.9526], ["O", 0.9084, 0.8792, 0.9233], ["O", 0.1788, 0.0465, 0.9183], ["O", 0.5138, 1.0, 0.9669], ["O", 0.8792, 0.0403, 0.6685], ["O", 0.7413, 0.3571, 0.8084], ["O", 0.0393, 0.0171, 0.9653], ["O", 0.8601, 0.4353, 0.7588], ["O", 0.504, 0.9072, 0.8699], ["O", 0.0665, 0.1926, 0.7383], ["O", 0.4655, 0.992, 0.6233]]}, "structure_after_r2scan": {"lattice_angstrom": [[9.228, 5.328, 0.0], [-9.228, 5.328, 0.0], [0.0, 0.0, 46.676]], "sites_fractional": [["Si", 0.997, 0.5007, 0.5877], ["Si", 0.1678, 0.8341, 0.5858], ["Si", 0.0002, 0.0057, 0.5871], ["Si", 0.1682, 0.3397, 0.5855], ["Si", 0.334, 0.6665, 0.5855], ["Si", 0.3343, 0.1627, 0.5868], ["Si", 0.4977, 0.5005, 0.5855], ["Si", 0.6654, 0.8346, 0.589], ["Si", 0.4978, 0.0004, 0.586], ["Si", 0.6696, 0.3359, 0.5873], ["Si", 0.8311, 0.6659, 0.5868], ["Si", 0.825, 0.1595, 0.5901], ["C", 0.1667, 0.6667, 0.574], ["C", 0.3328, 0.9995, 0.5721], ["C", 0.17, 0.1704, 0.5745], ["C", 0.3336, 0.5021, 0.5714], ["C", 0.4996, 0.8346, 0.5741], ["C", 0.4987, 0.3326, 0.5746], ["C", 0.6643, 0.6679, 0.5741], ["C", 0.832, 0.9989, 0.5741], ["C", 0.6646, 0.1659, 0.5741], ["C", 0.8335, 0.5013, 0.5724], ["C", 0.001, 0.837, 0.5747], ["C", 0.9955, 0.3302, 0.5753], ["Si", 0.1664, 0.6664, 0.5332], ["Si", 0.3335, 0.0001, 0.5324], ["Si", 0.1675, 0.1674, 0.5334], ["Si", 0.3334, 0.5006, 0.5321], ["Si", 0.5003, 0.8337, 0.5333], ["Si", 0.4998, 0.333, 0.5335], ["Si", 0.6662, 0.6672, 0.5335], ["Si", 0.8327, 0.9996, 0.5338], ["Si", 0.6668, 0.1665, 0.5336], ["Si", 0.8333, 0.4999, 0.533], ["Si", 0.9999, 0.8339, 0.5336], ["Si", 0.998, 0.3319, 0.534], ["C", 0.1667, 0.5, 0.5198], ["C", 0.3333, 0.8333, 0.5198], ["C", 0.1667, 1.0, 0.5198], ["C", 0.3333, 0.3333, 0.5198], ["C", 0.5, 0.6667, 0.5198], ["C", 0.5, 0.1667, 0.5198], ["C", 0.6667, 0.5, 0.5198], ["C", 0.8333, 0.8333, 0.5198], ["C", 0.6667, 1.0, 0.5198], ["C", 0.8333, 0.3333, 0.5198], ["C", 0.0, 0.6667, 0.5198], ["C", 0.0, 0.1667, 0.5198], ["Si", 0.1667, 0.5, 0.4792], ["Si", 0.3333, 0.8333, 0.4792], ["Si", 0.1667, 1.0, 0.4792], ["Si", 0.3333, 0.3333, 0.4792], ["Si", 0.5, 0.6667, 0.4792], ["Si", 0.5, 0.1667, 0.4792], ["Si", 0.6667, 0.5, 0.4792], ["Si", 0.8333, 0.8333, 0.4792], ["Si", 0.6667, 1.0, 0.4792], ["Si", 0.8333, 0.3333, 0.4792], ["Si", 0.0, 0.6667, 0.4792], ["Si", 0.0, 0.1667, 0.4792], ["C", 0.1667, 0.6667, 0.4657], ["C", 0.3333, 0.0, 0.4657], ["C", 0.1667, 0.1667, 0.4657], ["C", 0.3333, 0.5, 0.4657], ["C", 0.5, 0.8333, 0.4657], ["C", 0.5, 0.3333, 0.4657], ["C", 0.6667, 0.6667, 0.4657], ["C", 0.8333, 0.0, 0.4657], ["C", 0.6667, 0.1667, 0.4657], ["C", 0.8333, 0.5, 0.4657], ["C", 0.0, 0.8333, 0.4657], ["C", 0.0, 0.3333, 0.4657], ["Si", 0.1667, 0.6667, 0.4253], ["Si", 0.3333, 0.0, 0.4253], ["Si", 0.1667, 0.1667, 0.4253], ["Si", 0.3333, 0.5, 0.4253], ["Si", 0.5, 0.8333, 0.4253], ["Si", 0.5, 0.3333, 0.4253], ["Si", 0.6667, 0.6667, 0.4253], ["Si", 0.8333, 0.0, 0.4253], ["Si", 0.6667, 0.1667, 0.4253], ["Si", 0.8333, 0.5, 0.4253], ["Si", 0.0, 0.8333, 0.4253], ["Si", 0.0, 0.3333, 0.4253], ["C", 1.0, 0.5, 0.4119], ["C", 0.1667, 0.8333, 0.4119], ["C", 0.0, 0.0, 0.4119], ["C", 0.1667, 0.3333, 0.4119], ["C", 0.3333, 0.6667, 0.4119], ["C", 0.3333, 0.1667, 0.4119], ["C", 0.5, 0.5, 0.4119], ["C", 0.6667, 0.8333, 0.4119], ["C", 0.5, 1.0, 0.4119], ["C", 0.6667, 0.3333, 0.4119], ["C", 0.8333, 0.6667, 0.4119], ["C", 0.8333, 0.1667, 0.4119], ["Si", 1.0, 0.5, 0.3713], ["Si", 0.1667, 0.8333, 0.3713], ["Si", 0.0, 0.0, 0.3713], ["Si", 0.1667, 0.3333, 0.3713], ["Si", 0.3333, 0.6667, 0.3713], ["Si", 0.3333, 0.1667, 0.3713], ["Si", 0.5, 0.5, 0.3713], ["Si", 0.6667, 0.8333, 0.3713], ["Si", 0.5, 1.0, 0.3713], ["Si", 0.6667, 0.3333, 0.3713], ["Si", 0.8333, 0.6667, 0.3713], ["Si", 0.8333, 0.1667, 0.3713], ["C", 0.1667, 0.6667, 0.3578], ["C", 0.3333, 0.0, 0.3578], ["C", 0.1667, 0.1667, 0.3578], ["C", 0.3333, 0.5, 0.3578], ["C", 0.5, 0.8333, 0.3578], ["C", 0.5, 0.3333, 0.3578], ["C", 0.6667, 0.6667, 0.3578], ["C", 0.8333, 0.0, 0.3578], ["C", 0.6667, 0.1667, 0.3578], ["C", 0.8333, 0.5, 0.3578], ["C", 0.0, 0.8333, 0.3578], ["C", 0.0, 0.3333, 0.3578], ["H", 0.1667, 0.6667, 0.3349], ["H", 0.3333, 0.0, 0.3349], ["H", 0.1667, 0.1667, 0.3349], ["H", 0.3333, 0.5, 0.3349], ["H", 0.5, 0.8333, 0.3349], ["H", 0.5, 0.3333, 0.3349], ["H", 0.6667, 0.6667, 0.3349], ["H", 0.8333, 0.0, 0.3349], ["H", 0.6667, 0.1667, 0.3349], ["H", 0.8333, 0.5, 0.3349], ["H", 0.0, 0.8333, 0.3349], ["H", 0.0, 0.3333, 0.3349], ["Si", 0.0011, 0.5016, 0.9995], ["Si", 0.169, 0.828, 0.9991], ["Si", 0.0057, 0.0004, 0.0007], ["Si", 0.1657, 0.3319, 0.9995], ["Si", 0.3284, 0.6629, 0.9995], ["Si", 0.3391, 0.1699, 0.0015], ["Si", 0.5004, 0.4962, 0.0006], ["Si", 0.6638, 0.8343, 0.0004], ["Si", 0.4985, 0.9978, 0.0021], ["Si", 0.6673, 0.3353, 0.0023], ["Si", 0.8384, 0.6712, 0.9982], ["Si", 0.8283, 0.1622, 0.9995], ["C", 0.1661, 0.6641, 0.0148], ["C", 0.3332, 0.9999, 0.0131], ["C", 0.1698, 0.168, 0.0134], ["C", 0.3338, 0.4975, 0.0127], ["C", 0.4978, 0.8307, 0.0141], ["C", 0.5019, 0.3344, 0.0157], ["C", 0.6674, 0.6677, 0.0114], ["C", 0.8352, 0.9991, 0.0127], ["C", 0.6667, 0.1669, 0.0139], ["C", 0.834, 0.5028, 0.013], ["C", 0.003, 0.8336, 0.0131], ["C", 0.9969, 0.3296, 0.012], ["Si", 0.1664, 0.6662, 0.0541], ["Si", 0.3329, 0.9995, 0.0539], ["Si", 0.1675, 0.1671, 0.054], ["Si", 0.3331, 0.4994, 0.0535], ["Si", 0.4989, 0.8321, 0.0542], ["Si", 0.5, 0.3336, 0.055], ["Si", 0.6668, 0.6669, 0.0533], ["Si", 0.8338, 1.0, 0.0537], ["Si", 0.6671, 0.167, 0.0543], ["Si", 0.834, 0.5014, 0.0536], ["Si", 0.0006, 0.8327, 0.0536], ["Si", 0.9991, 0.3324, 0.0533], ["C", 0.1667, 0.5, 0.0673], ["C", 0.3333, 0.8333, 0.0673], ["C", 0.1667, 1.0, 0.0673], ["C", 0.3333, 0.3333, 0.0673], ["C", 0.5, 0.6667, 0.0673], ["C", 0.5, 0.1667, 0.0673], ["C", 0.6667, 0.5, 0.0673], ["C", 0.8333, 0.8333, 0.0673], ["C", 0.6667, 1.0, 0.0673], ["C", 0.8333, 0.3333, 0.0673], ["C", 0.0, 0.6667, 0.0673], ["C", 0.0, 0.1667, 0.0673], ["Si", 0.1667, 0.5, 0.1079], ["Si", 0.3333, 0.8333, 0.1079], ["Si", 0.1667, 1.0, 0.1079], ["Si", 0.3333, 0.3333, 0.1079], ["Si", 0.5, 0.6667, 0.1079], ["Si", 0.5, 0.1667, 0.1079], ["Si", 0.6667, 0.5, 0.1079], ["Si", 0.8333, 0.8333, 0.1079], ["Si", 0.6667, 1.0, 0.1079], ["Si", 0.8333, 0.3333, 0.1079], ["Si", 0.0, 0.6667, 0.1079], ["Si", 0.0, 0.1667, 0.1079], ["C", 0.1667, 0.6667, 0.1214], ["C", 0.3333, 0.0, 0.1214], ["C", 0.1667, 0.1667, 0.1214], ["C", 0.3333, 0.5, 0.1214], ["C", 0.5, 0.8333, 0.1214], ["C", 0.5, 0.3333, 0.1214], ["C", 0.6667, 0.6667, 0.1214], ["C", 0.8333, 0.0, 0.1214], ["C", 0.6667, 0.1667, 0.1214], ["C", 0.8333, 0.5, 0.1214], ["C", 0.0, 0.8333, 0.1214], ["C", 0.0, 0.3333, 0.1214], ["Si", 0.1667, 0.6667, 0.1618], ["Si", 0.3333, 0.0, 0.1618], ["Si", 0.1667, 0.1667, 0.1618], ["Si", 0.3333, 0.5, 0.1618], ["Si", 0.5, 0.8333, 0.1618], ["Si", 0.5, 0.3333, 0.1618], ["Si", 0.6667, 0.6667, 0.1618], ["Si", 0.8333, 0.0, 0.1618], ["Si", 0.6667, 0.1667, 0.1618], ["Si", 0.8333, 0.5, 0.1618], ["Si", 0.0, 0.8333, 0.1618], ["Si", 0.0, 0.3333, 0.1618], ["C", 1.0, 0.5, 0.1752], ["C", 0.1667, 0.8333, 0.1752], ["C", 0.0, 0.0, 0.1752], ["C", 0.1667, 0.3333, 0.1752], ["C", 0.3333, 0.6667, 0.1752], ["C", 0.3333, 0.1667, 0.1752], ["C", 0.5, 0.5, 0.1752], ["C", 0.6667, 0.8333, 0.1752], ["C", 0.5, 1.0, 0.1752], ["C", 0.6667, 0.3333, 0.1752], ["C", 0.8333, 0.6667, 0.1752], ["C", 0.8333, 0.1667, 0.1752], ["Si", 1.0, 0.5, 0.2158], ["Si", 0.1667, 0.8333, 0.2158], ["Si", 0.0, 0.0, 0.2158], ["Si", 0.1667, 0.3333, 0.2158], ["Si", 0.3333, 0.6667, 0.2158], ["Si", 0.3333, 0.1667, 0.2158], ["Si", 0.5, 0.5, 0.2158], ["Si", 0.6667, 0.8333, 0.2158], ["Si", 0.5, 1.0, 0.2158], ["Si", 0.6667, 0.3333, 0.2158], ["Si", 0.8333, 0.6667, 0.2158], ["Si", 0.8333, 0.1667, 0.2158], ["C", 0.1667, 0.6667, 0.2293], ["C", 0.3333, 0.0, 0.2293], ["C", 0.1667, 0.1667, 0.2293], ["C", 0.3333, 0.5, 0.2293], ["C", 0.5, 0.8333, 0.2293], ["C", 0.5, 0.3333, 0.2293], ["C", 0.6667, 0.6667, 0.2293], ["C", 0.8333, 0.0, 0.2293], ["C", 0.6667, 0.1667, 0.2293], ["C", 0.8333, 0.5, 0.2293], ["C", 0.0, 0.8333, 0.2293], ["C", 0.0, 0.3333, 0.2293], ["H", 0.1667, 0.6667, 0.2522], ["H", 0.3333, 0.0, 0.2522], ["H", 0.1667, 0.1667, 0.2522], ["H", 0.3333, 0.5, 0.2522], ["H", 0.5, 0.8333, 0.2522], ["H", 0.5, 0.3333, 0.2522], ["H", 0.6667, 0.6667, 0.2522], ["H", 0.8333, 0.0, 0.2522], ["H", 0.6667, 0.1667, 0.2522], ["H", 0.8333, 0.5, 0.2522], ["H", 0.0, 0.8333, 0.2522], ["H", 0.0, 0.3333, 0.2522], ["O", 0.8398, 0.0288, 0.8053], ["O", 0.8874, 0.8557, 0.7659], ["Hf", 0.1651, 0.9407, 0.7025], ["P", 0.331, 0.9876, 0.6356], ["O", 0.6717, 0.3266, 0.7122], ["P", 0.0001, 0.1384, 0.8048], ["O", 0.3742, 0.198, 0.9663], ["O", 0.4436, 0.0314, 0.7951], ["O", 0.1434, 0.9776, 0.7467], ["O", 0.3083, 0.2013, 0.8173], ["O", 0.5156, 0.9661, 0.7461], ["P", 0.6324, 0.4452, 0.7017], ["O", 0.7581, 0.724, 0.8198], ["O", 0.6799, 0.345, 0.6213], ["O", 0.8451, 0.2339, 0.7184], ["O", 0.7866, 0.1273, 0.9636], ["O", 0.0098, 0.0404, 0.6217], ["O", 0.342, 0.5062, 0.6655], ["O", 0.4185, 0.0381, 0.9073], ["P", 0.2416, 0.7015, 0.7413], ["O", 0.6072, 0.6003, 0.7803], ["O", 0.5074, 0.4687, 0.9651], ["O", 0.4913, 0.2083, 0.8612], ["O", 0.9943, 0.5123, 0.6219], ["O", 0.0687, 0.1709, 0.8352], ["Hf", 0.708, 0.977, 0.6571], ["O", 0.12, 0.435, 0.9216], ["P", 0.2223, 0.1851, 0.8445], ["P", 0.0235, 0.9976, 0.7584], ["P", 0.45, 0.9174, 0.7784], ["O", 0.9991, 0.6912, 0.9216], ["O", 0.2893, 0.7921, 0.7707], ["O", 0.8271, 0.6602, 0.6208], ["Hf", 0.0092, 0.3159, 0.7475], ["O", 0.7454, 0.599, 0.7138], ["O", 0.9468, 0.8539, 0.7107], ["O", 0.3382, 0.7796, 0.913], ["P", 0.0412, 0.0195, 0.9326], ["P", 0.6839, 0.5733, 0.8057], ["O", 0.3136, 0.6528, 0.9655], ["O", 0.7319, 0.7746, 0.6771], ["O", 0.6813, 0.1463, 0.676], ["P", 0.7546, 0.3731, 0.7864], ["O", 0.4681, 0.4988, 0.621], ["Hf", 0.833, 0.5078, 0.6452], ["Hf", 0.3582, 0.1865, 0.8928], ["O", 0.0393, 0.2796, 0.79], ["O", 0.3418, 0.6473, 0.6216], ["P", 0.6445, 0.9902, 0.9522], ["O", 0.4896, 0.4156, 0.7138], ["P", 0.156, 0.3225, 0.9308], ["O", 0.9154, 0.68, 0.6737], ["O", 0.1669, 0.2222, 0.6603], ["O", 0.6376, 0.446, 0.6695], ["P", 0.8659, 0.7016, 0.9291], ["P", 0.0451, 0.0713, 0.6542], ["P", 0.7731, 0.2748, 0.6951], ["O", 0.6553, 0.8591, 0.9647], ["P", 0.542, 0.8524, 0.727], ["O", 0.2074, 0.7821, 0.7192], ["Hf", 0.7079, 0.821, 0.7862], ["O", 0.3297, 0.9727, 0.6671], ["O", 0.5223, 0.3218, 0.9219], ["O", 0.0201, 0.1535, 0.9245], ["O", 0.1972, 0.8544, 0.6214], ["O", 0.5651, 0.8902, 0.6961], ["O", 0.8496, 0.6933, 0.9635], ["O", 0.1591, 0.3196, 0.9647], ["O", 0.728, 0.6109, 0.9152], ["O", 0.3332, 0.1266, 0.6228], ["O", 0.1968, 0.3802, 0.6204], ["Hf", 0.2893, 0.3318, 0.6956], ["O", 0.647, 0.3357, 0.9669], ["O", 0.1292, 0.5516, 0.7483], ["O", 0.6194, 0.9778, 0.9206], ["O", 0.1888, 0.0525, 0.8625], ["O", 0.2873, 0.3256, 0.9196], ["O", 0.004, 0.509, 0.9656], ["O", 0.1796, 0.8161, 0.9653], ["O", 0.5302, 0.8502, 0.7922], ["O", 0.2977, 0.3121, 0.8647], ["O", 0.5853, 0.4487, 0.8248], ["O", 0.8071, 0.5427, 0.7937], ["O", 0.3878, 0.7066, 0.7312], ["P", 0.4508, 0.9206, 0.8986], ["P", 0.3371, 0.5081, 0.6337], ["O", 0.081, 0.9582, 0.6635], ["O", 0.1735, 0.364, 0.7217], ["O", 0.6554, 0.8415, 0.6236], ["O", 0.081, 0.0675, 0.7895], ["P", 0.8334, 0.7361, 0.6916], ["Hf", 0.1615, 0.6532, 0.9386], ["Hf", 0.5148, 0.2291, 0.8206], ["O", 0.6013, 0.3107, 0.7753], ["O", 0.6541, 0.8334, 0.7423], ["O", 0.2713, 0.1458, 0.7042], ["O", 0.882, 0.4058, 0.6784], ["O", 0.7953, 0.1288, 0.624], ["P", 0.5119, 0.3334, 0.953], ["O", 0.9083, 0.8747, 0.9228], ["O", 0.18, 0.0396, 0.9218], ["O", 0.5159, 0.996, 0.9666], ["O", 0.9101, 0.0578, 0.6688], ["O", 0.7378, 0.2971, 0.8154], ["O", 0.0265, 0.0117, 0.9658], ["O", 0.867, 0.3745, 0.7669], ["O", 0.5021, 0.9134, 0.8701], ["O", 0.9874, 0.1047, 0.7442], ["O", 0.4697, 0.991, 0.6223]]}, "definitions": "The barrier for holes is the channel's valence edge less the insulator's, and that for electrons is the insulator's conduction edge less the channel's. By our own rule, the glass's valence edge passes over one filled level for every 20 anions, which in oxides usually puts it 0.2 to 0.7 eV under the highest, and with nitrogen can put it further. Its conduction edge passes over up to as many empty levels that are spread over fewer than ten atoms.", "run_times": ["r²SCAN and HSE06 on the channel's crystal (8 atoms): 8 s on 16 vCPUs (Intel Xeon).", "melt, quench and vibrations of the glass with PET-MAD, 6 runs (107 atoms): 994 to 3,502 s each on 4 vCPUs (AMD EPYC, Intel Xeon).", "r²SCAN relaxation of the glass in the DFT code, 6 runs (107 atoms): 301 to 985 s each on 16 vCPUs (AMD EPYC, Intel Xeon).", "levels of the glass in the DFT code, once with HSE06 and twice with dielectric-dependent PBE0, 6 runs (107 atoms): 343 to 1,251 s each on 16 vCPUs (AMD EPYC, Intel Xeon).", "melt and quench of the insulator on the channel with PET-MAD, 10 runs (277 atoms): 511 to 1,901 s each on 16 vCPUs (AMD EPYC, Intel Xeon).", "r²SCAN relaxation of the stack in the DFT code, 10 runs (373 atoms): 292 to 598 s each on 16 vCPUs (Intel Xeon)."]}